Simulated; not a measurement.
{"formula": "C8H4Br2O2", "space_group": "C2/c", "property": "band gap under pressure", "method": {"name": "r²SCAN+rVV10, from cells of slightly less and more volume with the shape and atoms relaxed, at 0 K", "program": "dft", "known_error": "In our tests of r²SCAN on nine mostly stiff crystals without moments, the gap's dE/d ln V was on average 1.0 eV from the measured one and its dE/dP 7 meV per GPa, though a soft crystal's error per GPa can be many times that."}, "notes": ["Its molecules, chains or layers are only weakly bound to one another, so the modulus, and any slope per GPa, is rough.", "The remaining notes are on the crystal's structure and ground state.", "In a crystal of molecules, the gap in r²SCAN+rVV10 was typically 35 to 45% narrower than by G₀W₀ in our tests."], "caution": "Some of these results are doubtful; see the notes after them.", "values": {"gap_slope_with_pressure_meV_per_GPa": -157, "gap_slope_with_log_volume_eV": 1.97, "least_direct_gap_slope_with_log_volume_eV": -0.08, "hydrostatic_bulk_modulus_GPa": 12.5}, "structure": {"cell": {"a": 17.2, "b": 3.794, "c": 13.747, "beta": 115.36}, "sites": [["C", "8f", 0.009, 0.223, 0.3897], ["C", "8f", 0.0283, 0.3187, 0.307], ["C", "8f", 0.1165, 0.4304, 0.3587], ["C", "8f", 0.1436, 0.3963, 0.4665], ["H", "8f", 0.0482, 0.1177, 0.1075], ["H", "8f", 0.2031, 0.4525, 0.5353], ["O", "8f", 0.0779, 0.2686, 0.4862], ["Br", "8f", 0.1825, 0.3945, 0.7909]], "relaxed_in": "r²SCAN+rVV10", "starting_structure": "a measured one from the Crystallography Open Database"}, "ground_state": {"method": "r²SCAN+rVV10", "program": "dft", "energy_above_hull_meV_per_atom": 384, "band_gap_eV": 3.75, "magnetic_order": "none"}, "notes_on_the_results": {"notes": ["With 2% less and more volume (steps of 0.02 in ln V), and the shape and atoms relaxed, the pressure changes by +0.27 and −0.23 GPa, which is a bulk modulus of 12.5 GPa. Each 1% of volume changes a by 0.02%, b by 0.53% and c by 0.36%, and the angles too.", "The r²SCAN+rVV10 gap changes by −40 meV when squeezed and by +39 meV when stretched, so dE/d ln V is 1.97 eV and dE/dP is −156.9 meV per GPa.", "The least direct gap changes by +3 meV when squeezed and by 0 meV when stretched, so its dE/d ln V is −0.08 eV and its dE/dP is 6.7 meV per GPa. The two sides differ, so that slope is rough.", "A slope of under 1 eV in the volume is within the method's error, so even its sign is unsure."]}, "run_times": {"this_property": ["r²SCAN+rVV10 relaxation in a fixed cell, 9 runs (32 atoms, 120 k-points): from 16 s (2 steps) to 48 s (8 steps) on 16 vCPUs (Intel Xeon), summing to 4.7 min.", "r²SCAN+rVV10 single point with band energies, 3 runs (32 atoms, 36 k-points, bands at 35 k-points): 9 to 12 s each on 16 vCPUs (Intel Xeon), summing to 33 s.", "Together these used 85 vCPU-minutes."]}}